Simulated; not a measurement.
{"formula": "Cs2Tl2ZnF6", "space_group": "C2/m", "property": "refractive index and optical absorption", "method": {"name": "r²SCAN by independent particles, moved to HSE06's gap, without excitons, local fields, phonons or spin–orbit coupling", "program": "dft", "known_error": "In our tests on 54 crystals with direct gaps over 1.2 eV, it missed the refractive index measured below the gap by 3% on average, while Abbe numbers were about a quarter too high, and absorption near the edge was often only half the measured."}, "notes": ["If p, d or f levels of Tl form a band edge, spin–orbit coupling mixes them, which can brighten a weak or forbidden transition, though not one that parity forbids, and can shrink the spread between polarisations.", "The onsets rest on HSE06's gap, which is too narrow in such halides, and leave out excitons, which lower a real edge and so take back part of that error. In our tests on five, that gap lay from 1.5 eV under the measured edge of absorption to 0.3 above it.", "In our tests on five halides of Tl or Pb, HSE06's gap with the coupling was 0.4 to 1.0 eV narrower than the measured one.", "Coordinates of k are in the reciprocal axes of the conventional cell.", "The remaining notes are on the crystal's structure and ground state.", "Without spin–orbit coupling, the gap in r²SCAN of a halide of Tl or Pb is typically about 10% too narrow.", "With spin–orbit coupling a gap in r²SCAN is usually too narrow, so it needn't be nearer the real one than the gap without."], "caution": "Some of these results are doubtful; see the notes after them.", "structure": {"cell": {"a": 7.123, "b": 12.011, "c": 6.195, "beta": 104.31}, "sites": [["Cs", "4g", 0, 0.3419, 0], ["Tl", "4h", 0, 0.1541, 0.5], ["Zn", "2a", 0, 0, 0], ["F", "4i", 0.1641, 0, 0.7444], ["F", "8j", 0.1663, 0.1202, 0.1754]], "relaxed_in": "r²SCAN", "starting_structure": "a calculated one from the Alexandria database"}, "values": {"refractive_index_at_long_wavelengths": 1.63, "electronic_permittivity": 2.67, "refractive_index_at_589_nm": 1.66, "refractive_index_at_589_nm_by_polarisation": {"perpendicular to the bc plane": 1.65, "along b": 1.66, "along c": 1.67}, "birefringence_at_long_wavelengths": 0.015, "birefringence_at_589_nm": 0.012, "abbe_number": 34, "onset_of_direct_absorption_at_1_per_μm_eV": 5.1, "onset_above_band_gap_eV": 0.36, "onset_of_direct_absorption_at_10_per_μm_eV": 5.44, "direct_absorption_at_589_nm_per_μm": 0, "efficiency_of_an_ideal_solar_cell_0.5_μm_thick_by_direct_absorption_percent": 0.0}, "ground_state": {"method": "r²SCAN", "program": "dft", "energy_above_hull_meV_per_atom": 78, "magnetic_order": "none"}, "notes_on_the_results": {"notes": ["Every transition is moved up by 1.00 eV, which makes the least direct gap 5.06 eV, as in HSE06. The band gap in HSE06 is 4.74 eV, and without phonons nothing is absorbed between the two.", "The transition across r²SCAN's least direct gap, at the zone-boundary point k = (0, 1, 0.5), is forbidden or nearly so: its Kane energy 2|p|²/m is under 0.01 eV. The first transition at that point whose mean Kane energy is 1 eV or more lies 0.35 eV higher.", "Some polarisation reaches 1 per μm at 5.06 eV, and at 5.42 eV all of them do, a spread of 0.36 eV. The first polarisation lies along b and the last nearly perpendicular to the ab plane, 90° apart.", "Up to 12 eV, the mean ε₂, smoothed by 0.1 eV, has peaks of 2.0 at 6.5 eV and 2.8 at 7.3 eV.", "Spin–orbit coupling, which is left out, narrows the least direct gap by 0.15 eV, and may move the onsets by as much."]}, "run_times": {"this_property": ["HSE06 single point with band energies (11 atoms, 3×3×3 k-mesh, bands at 7 k-points): 8 s on 16 vCPUs (AMD EPYC).", "r²SCAN single point with independent-particle optics (11 atoms, 80 k-points, 97 bands, k·p interpolation between the k-points): 22 s on 4 vCPUs (AMD EPYC).", "r²SCAN single point with independent-particle optics (11 atoms, 80 k-points, 1 k-point for the optics, 25 empty bands): 16 s on 4 vCPUs (AMD EPYC).", "Together these used 4.7 vCPU-minutes."]}}